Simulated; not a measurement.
{"formula": "Ni2CoV3(PO4)6", "space_group": "P1", "property": "refractive index and optical absorption", "method": {"name": "r²SCAN+U by independent particles, moved to HSE06's gap, without excitons, local fields, phonons or spin–orbit coupling", "program": "dft", "known_error": "We have no test on magnets, and in our tests on 54 other crystals with direct gaps over 1.2 eV, it missed the refractive index measured below the gap by 3% on average."}, "notes": ["HSE06 can hold up moments and open a false gap in a compound that is really a metal, as many with one d electron or a mixed valence are.", "The onsets share the error of HSE06's gap. In our tests on 44 magnetic insulators of 3d metals, HSE06 missed the measured gap, mostly an edge of absorption, by 0.7 eV on average, and was usually too wide.", "The remaining notes are on the crystal's structure and ground state.", "In our tests on oxides, the gap in r²SCAN with a U missed measured ones by 0.5 eV on average, and was about as often too wide as too narrow.", "r²SCAN+U can choose the wrong magnetic order, or give one to a crystal that really has none.", "With a U, an order of the d orbitals can distort a crystal far more than it really does."], "caution": "Some of these results are doubtful; see the notes after them.", "values": {"refractive_index_at_long_wavelengths": 1.99, "electronic_permittivity": 3.98, "refractive_index_at_589_nm": 2.18, "refractive_index_at_589_nm_by_polarisation": {"at 43° from a": 2.16, "nearly perpendicular to the ab plane": 2.18, "at 17° from b": 2.2}, "birefringence_at_long_wavelengths": 0.023, "birefringence_at_589_nm": 0.045, "abbe_number": null, "onset_of_direct_absorption_at_1_per_μm_eV": 1.4, "onset_above_band_gap_eV": 0.03, "onset_of_direct_absorption_at_10_per_μm_eV": 2.56, "direct_absorption_at_589_nm_per_μm": 0.51, "efficiency_of_an_ideal_solar_cell_0.5_μm_thick_by_direct_absorption_percent": 18.1}, "structure": {"cell": {"a": 8.324, "b": 8.331, "c": 8.331, "alpha": 61.52, "beta": 61.56, "gamma": 61.49}, "sites": [["Ni", "1a", 0, 0, 0], ["Ni", "1a", 0.4988, 0.4998, 0.5005], ["Co", "1a", 0.858, 0.8622, 0.8628], ["V", "1a", 0.1429, 0.1434, 0.1429], ["V", "1a", 0.3565, 0.3569, 0.3582], ["V", "1a", 0.6447, 0.6456, 0.6447], ["P", "1a", 0.0467, 0.4572, 0.7543], ["P", "1a", 0.2531, 0.9576, 0.5434], ["P", "1a", 0.4565, 0.7532, 0.0481], ["P", "1a", 0.5424, 0.2553, 0.9577], ["P", "1a", 0.7541, 0.0462, 0.4562], ["P", "1a", 0.9562, 0.5428, 0.2551], ["O", "1a", 0.0206, 0.6112, 0.8143], ["O", "1a", 0.0571, 0.2568, 0.9154], ["O", "1a", 0.0968, 0.96, 0.736], ["O", "1a", 0.1105, 0.4829, 0.3416], ["O", "1a", 0.186, 0.9985, 0.3804], ["O", "1a", 0.2464, 0.4276, 0.5919], ["O", "1a", 0.2566, 0.9149, 0.0572], ["O", "1a", 0.3404, 0.1112, 0.4836], ["O", "1a", 0.3808, 0.1869, 0.9975], ["O", "1a", 0.4133, 0.7575, 0.5577], ["O", "1a", 0.4274, 0.5907, 0.2474], ["O", "1a", 0.4822, 0.3414, 0.1121], ["O", "1a", 0.5001, 0.6891, 0.8809], ["O", "1a", 0.556, 0.4157, 0.7579], ["O", "1a", 0.591, 0.2454, 0.4291], ["O", "1a", 0.6096, 0.8137, 0.024], ["O", "1a", 0.6888, 0.8798, 0.4986], ["O", "1a", 0.7362, 0.1, 0.9586], ["O", "1a", 0.7564, 0.5563, 0.4157], ["O", "1a", 0.8159, 0.0178, 0.6101], ["O", "1a", 0.8802, 0.4995, 0.6895], ["O", "1a", 0.9148, 0.0567, 0.2562], ["O", "1a", 0.9566, 0.7368, 0.1002], ["O", "1a", 0.9967, 0.3813, 0.1865]], "relaxed_in": "r²SCAN+U (U = 2.4 eV on Ni, 2.3 eV on Co and 1 eV on V)", "starting_structure": "a calculated one from the Materials Project"}, "ground_state": {"method": "r²SCAN+U", "program": "dft", "energy_above_hull_meV_per_atom": 37, "magnetic_order": "ferrimagnetic", "kind_of_order_is_decided_in_this_method": false}, "notes_on_the_results": {"notes": ["Every transition is moved up by 0.78 eV, which makes the least direct gap 1.40 eV, as in HSE06. The band gap in HSE06 is 1.37 eV, and without phonons nothing is absorbed between the two.", "The transition across r²SCAN+U's least direct gap, at Γ, is weak: its Kane energy 2|p|²/m is 0.01 eV, as a mean over polarisations. That is summed over the 2 transitions within about 0.03 eV of the lowest. No transition at that point up to 3.0 eV higher has a mean Kane energy of 1 eV.", "Up to 8 eV, the mean ε₂, smoothed by 0.1 eV, has peaks of 1.1 at 2.6 eV, 2.5 at 3.6 eV, 2.6 at 4.3 eV and 2.1 at 6.8 eV.", "Light of 589 nm lies above the direct gap, so the index there is the real part of a complex one, which we haven't tested and which can change fast with the wavelength. The mean index rises by 0.2593 from 656 to 486 nm, for an Abbe number of 4.6, which doesn't count, since the crystal absorbs at or near those wavelengths.", "Sunlight (AM1.5G) offers 34.0 mA/cm² above the band gap of 1.37 eV, of which a film 500 nm thick on a mirror, with no reflection at its front, absorbs 18.6. With only the radiative loss of a perfect absorber with that gap, a film's efficiency would be 18.1%. That is as uncertain as the absorption near the edge.", "The shift exceeds the gap that it corrects, so the strength of the absorption near the edge is uncertain. Where that absorption is strong, the index is uncertain too, even at long wavelengths. In a magnet one shift for all transitions is crude, and those within an ion's own shell, which colour many such crystals, are missing.", "The remaining notes are on the crystal's structure and ground state.", "The crystal's structure is within 0.1 Å of space group R3.", "The crystal's relaxation began in space group R3 with 36 atoms in the primitive cell, and didn't keep that symmetry.", "The magnetic order is undecided, since the lowest states are too close to rank with confidence."]}, "run_times": {"this_property": ["HSE06 single point with band energies (36 atoms, 3×3×3 k-mesh, bands at 12 k-points, spin-polarised): 6.2 min on 16 vCPUs (AMD EPYC).", "r²SCAN+U single point with independent-particle optics (36 atoms, 144 k-points, 72-point k-mesh for the optics, 261 bands, k·p interpolation between the k-points, spin-polarised): 6.6 min on 16 vCPUs (AMD EPYC).", "r²SCAN+U single point with independent-particle optics (36 atoms, 144 k-points, 1 k-point for the optics, 75 empty bands, spin-polarised): 11 min on 16 vCPUs (AMD EPYC).", "Together these used 6.2 vCPU-hours."]}}